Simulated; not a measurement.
{"formula": "Ca4PNSe", "space_group": "Cmcm", "property": "Bader charges", "method": {"name": "r²SCAN, with Bader's analysis of the density", "program": "our DFT code", "known_error": "In our tests on over 100 crystals, our DFT code's and VASP's mean charges of an element differed by 0.01 e in the median, and by about 0.3 e at most, in perchlorates, where our DFT code's match a calculation with all the electrons."}, "notes": ["Sites are numbered by element in the order of the structure's list, and are given only where an element's atoms differ by 0.05 e or more.", "A Bader charge is not an oxidation state: in a salt it's usually smaller, and in an alloy it also counts how the atoms share the space.", "Our own script averages the atoms' charges, and gives any maximum of the density on a bond between two like atoms of a non-metal or metalloid to those atoms.", "The remaining notes are on the crystal's structure and ground state.", "The gap in r²SCAN is typically 20 to 30% too narrow, by our tests."], "values": {"mean_charges_e": {"Ca": 1.43, "P": -2.13, "N": -2.01, "Se": -1.58}, "charges_of_unlike_sites_e": {"Ca1": 1.47, "Ca2": 1.46, "Ca3": 1.4}, "mean_basin_volumes_Å3": {"Ca": 14.1, "P": 44.0, "N": 17.8, "Se": 41.1}}, "structure": {"cell": {"a": 6.533, "b": 14.912, "c": 6.539}, "sites": [["Ca", "4c", 0, 0.0811, 0.25], ["Ca", "4c", 0, 0.4107, 0.25], ["Ca", "8d", 0.25, 0.25, 0], ["P", "4c", 0, 0.8876, 0.25], ["N", "4c", 0, 0.2516, 0.25], ["Se", "4c", 0, 0.6082, 0.25]], "relaxed_in": "r²SCAN", "starting_structure": "a calculated one from the Alexandria database"}, "ground_state": {"method": "r²SCAN", "program": "our DFT code", "energy_above_hull_meV_per_atom": 35, "magnetic_order": "none"}, "run_times": {"this_property": ["Our DFT code, r²SCAN single point with Bader charges (14 atoms, 144 k-points): 27 s on 4 vCPUs (AMD EPYC)."]}}